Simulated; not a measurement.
{"formula": "CaCuSF", "space_group": "P4/nmm", "property": "point defect", "of": {"defect": "interstitial H"}, "method": {"name": "r²SCAN supercell at one k-point, searched from several starting structures in PBEsol, corrected for its size, and set against HSE06's band edges", "program": "VASP 6.6.1, with our DFT code for the band edges and the permittivity, and pydefect 0.10.1 for the correction", "known_error": "Hydrogen's levels were 0.07 eV from measured ones on average in eight semiconductors; formation energies were 0.5 eV off for Schottky and Frenkel pairs, nearly all in halides, and a like calculation of neutral oxygen vacancies was 0.8 eV off."}, "notes": ["Charges from +1 to −1 were calculated, in a supercell of 64 atoms whose images lie 10.7 Å apart. There, at one mean-value k-point, away from Γ, VASP relaxed twelve defect structures with PBEsol, and then, with r²SCAN, the best at each charge that the defect held. A relaxation stops, often at its first step in the second functional, once it is predicted to gain under 4 meV more in the first or 8 meV in the second, and that gain is counted. One that runs out of steps may have up to 50 meV left. The size correction (after Kumagai and Oba) uses a static permittivity of 12.2 to 14.8 by axis.", "H₂ is taken as no richer than at 1000 K and 1 bar, and all else is at 0 K. Steam and hydrogen's other gaseous compounds are counted only as solids at 0 K, so in a crystal that hydrogen reduces easily the true formation energy is higher.", "Only its likeliest places were calculated, so a lower one may have been missed. Only the nearest neighbours are listed, so longer bonds may be left out. HSE06 often makes so wide a gap too narrow, by a few tenths of an eV or, in the widest, by over 2 eV, so levels may lie further from one edge or both than is given, and one just inside the true gap may be missed. The edges' error also passes into the formation energies of charged states, and of those with a shallow or localised carrier.", "The remaining notes are on the crystal's structure and ground state.", "r²SCAN puts Cu's and Ag's filled d levels too high, so such a compound's gap is typically 0.6 to 1.1 eV too narrow, and can close."], "values": {"host_band_gap_eV": 2.9, "stable_charges": [1, 0, -1], "transition_levels": [{"charges": "+1/0", "above_valence_band_eV": 1.21, "below_conduction_band_eV": 1.69}, {"charges": "0/-1", "above_valence_band_eV": 1.57, "below_conduction_band_eV": 1.32}], "formation_energy_with_fermi_level_at_valence_band_top_eV": {"+1": 1.23, "0": 2.44, "-1": 4.01}, "formation_energy_with_fermi_level_in_mid_gap_eV": 2.44, "growth_for_these_energies": {"favours_the_defect": "most", "chemical_potentials_from_elements_at_0_K_eV": {"H": -0.71}, "in_equilibrium_with": ["H₂ gas at 1000 K and 1 bar"]}, "unpaired_electrons": {"+1": 0, "0": 1, "-1": 0}, "capture_of_a_carrier": {"charge_before": -1, "captures": "hole", "zero_phonon_line_eV": 1.57, "relaxation_energy_eV": 0.46, "mean_phonon_energy_meV": 86, "huang_rhys_factor": 5.3, "classical_barrier_to_nonradiative_capture_eV": 0.67, "emission_peak_if_radiative_eV": 1.11, "emission_width_at_300_K_eV": 0.48}}, "structure": {"origin_choice": 2, "cell": {"a": 3.784, "c": 8.382}, "sites": [["Ca", "2c", 0.25, 0.25, 0.3402], ["Cu", "2a", 0.75, 0.25, 0], ["S", "2c", 0.25, 0.25, 0.8247], ["F", "2b", 0.75, 0.25, 0.5]], "relaxed_in": "r²SCAN", "starting_structure": "a calculated one, made by putting other elements into a structure from the Materials Project or the Crystallography Open Database and relaxing it with the learned potential PET-OMat"}, "ground_state": {"method": "r²SCAN", "program": "our DFT code", "energy_above_hull_meV_per_atom": 3, "magnetic_order": "none"}, "notes_on_the_results": {"notes": ["Aligned by the mean electrostatic potential, HSE06's valence-band top lies 0.68 eV below r²SCAN's, and its conduction-band bottom 0.11 eV above r²SCAN's, whose gap is 2.11 eV with the supercell's settings. Unless it is said below, a deep level stays put while those edges move, so its depth changes by that edge's shift.", "At a charge of +1, it has 1 S at 1.36 Å. At a charge of 0, with one unpaired electron and 68% of the atoms' spin on three Cu, one S and one H, it has 4 Cu at 1.74 to 2.14 Å and 1 Ca at 2.21 Å. At a charge of −1, it has 4 Cu at 1.81 to 2.11 Å and 1 Ca at 2.10 Å.", "At a charge of −1 the defect can capture a hole from the valence-band top, which frees 1.57 eV. The atoms then move, by 1.4 amu^½ Å in mass-weighted distance, and give 0.46 eV to phonons, so the emission peaks at 1.11 eV. Of that relaxation, 0.23 eV is the correction for the cell's size, mostly for the ions' polarisation beyond it. The motion and its forces are only those within the cell. By the forces that set off that motion, the phonons' mean energy is 86 meV, and so the Huang–Rhys factor is 5.3. That makes the band 0.47 eV wide at half its height in the cold, and 0.48 eV at 300 K. The two states' parabolas cross 0.67 eV up, which is the classical barrier to capture without light. Any error in HSE06's gap passes into these energies. Stiff modes rule the phonons' mean energy, so the Huang–Rhys factor is a lower bound. In our tests in GaN, this method's emission peaks were 0.15 to 0.9 eV too low."]}, "run_times": {"this_property": ["Our DFT code, r²SCAN single point (8 atoms, 72 k-points): 7 s on 4 vCPUs (AMD EPYC).", "Our DFT code, HSE06 single point (8 atoms, 72 k-points): 14 s on 16 vCPUs (AMD EPYC).", "Our DFT code, r²SCAN single point with band energies (8 atoms, 144 k-points, bands at 4 k-points): 9 s on 4 vCPUs (AMD EPYC).", "Our DFT code, r²SCAN DFPT Γ-point phonons, permittivity and Born charges with their ground state (8 atoms, 128 k-points, further k-points of its own for the field's response): 27 s on 16 vCPUs (AMD EPYC).", "pydefect, finite-size charge corrections, 13 runs: 1 to 3 s each on 4 vCPUs, summing to 24 s.", "Its runs, timed or not, include those on the perfect crystal, and any on an element, but not those behind its hull of competing phases."]}}